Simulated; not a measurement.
{"formula": "LaP5O14", "space_group": "P2_1/c", "property": "vacancy", "of": {"defect": "O vacancy", "site": ["O", "4e", 0.27, 0.0935, 0.3831], "charge": 0}, "method": {"name": "r²SCAN supercell, relaxed in a fixed cell", "program": "dft", "known_error": "In 25 pure metals the vacancy's energy was 0.3 eV from the measured one on average and up to 1.1 eV off, and O's in twelve oxides 0.8 eV and up to 1.9; no alloy or metallic compound was checked, and of magnetic compounds only two oxides, whose O vacancies were 0.3 and 0.9 eV too high."}, "notes": ["It is in a supercell of 80 atoms that repeats every 8.8 Å.", "In the compound the chemical potential of O is at most its element's, and wherever it is lower, the vacancy costs less by as much.", "Only the neutral defect was calculated, though in a crystal with a gap a charged one may cost less.", "An element's sites are numbered in the order in which the structure lists them.", "The remaining notes are on the crystal's structure and ground state.", "The gap in r²SCAN is typically 20 to 30% too narrow, by our tests."], "values": {"formation_energy_with_its_atom_put_in_its_element_eV": 3.86, "the_same_with_no_atom_moved_eV": 4.27, "element_as": "O₂ molecules", "change_of_net_moment_muB": 0.0}, "structure": {"cell": {"a": 8.828, "b": 9.157, "c": 13.162, "beta": 90.67}, "sites": [["La", "4e", 0.2233, 0.1896, 0.0016], ["P", "4e", 0.0102, 0.5081, 0.7071], ["P", "4e", 0.1874, 0.7485, 0.4996], ["P", "4e", 0.2528, 0.5481, 0.1639], ["P", "4e", 0.2767, 0.5521, 0.8376], ["P", "4e", 0.4919, 0.0025, 0.8226], ["O", "4e", 0.0351, 0.6844, 0.992], ["O", "4e", 0.0824, 0.1187, 0.8466], ["O", "4e", 0.0866, 0.1125, 0.1539], ["O", "4e", 0.0882, 0.5665, 0.2043], ["O", "4e", 0.1328, 0.5989, 0.7741], ["O", "4e", 0.211, 0.589, 0.498], ["O", "4e", 0.27, 0.0935, 0.3831], ["O", "4e", 0.2747, 0.6915, 0.1007], ["O", "4e", 0.2824, 0.0877, 0.6087], ["O", "4e", 0.2971, 0.682, 0.9139], ["O", "4e", 0.3605, 0.5793, 0.2563], ["O", "4e", 0.4144, 0.582, 0.767], ["O", "4e", 0.4171, 0.1143, 0.1295], ["O", "4e", 0.4236, 0.1207, 0.883]], "relaxed_in": "r²SCAN", "starting_structure": "a calculated one from the Materials Project"}, "ground_state": {"method": "r²SCAN", "program": "dft", "energy_above_hull_meV_per_atom": 0, "magnetic_order": "none"}, "notes_on_the_results": {"notes": ["Of the sites that DFT relaxed, the cheapest is O7.", "Relaxing moves the nearest atom, P, by 0.15 Å inwards.", "The crystal's gap in r²SCAN is 6.04 eV, and the vacancy leaves 2.0 electrons in it, about 0.4 eV above the valence band. Its empty levels lie down to about 0.3 eV under the conduction band.", "A learned potential (PET-OMat) gave DFT its first guesses, and found no other low minimum by pushing the atoms around this vacancy. Also relaxed: O9, 0.06 eV higher (its largest move is O's 0.20 Å and its highest filled level lies about 0.4 eV above the valence band); O3, 0.14 eV higher (its largest move is P's 0.28 Å and its highest filled level lies about 1.0 eV above the valence band); O1, 0.17 eV higher (its largest move is P's 0.15 Å and its highest filled level lies about 1.1 eV above the valence band); O13, 0.19 eV higher; O2, 0.22 eV higher; O14, 0.22 eV higher; O6 from its first guess, 0.23 eV higher; O8, 0.30 eV higher; O6 from a pushed guess, 0.30 eV higher; O5, 0.32 eV higher; O4, 0.36 eV higher; O10, 0.39 eV higher; and 2 more."]}, "run_times": {"this_property": ["The learned potential PET-OMat, relaxations of a supercell with a vacancy (79 atoms, 14 defect positions): 6.6 min on 16 vCPUs (AMD EPYC).", "r²SCAN relaxation in a fixed cell, 22 runs (6 k-points): from 20 s (79 atoms, 7 steps) to 37 s (79 atoms, 10 steps) on 16 vCPUs (AMD EPYC), summing to 11 min.", "r²SCAN single point, 61 runs: from 10 s (80 atoms, 6 k-points) to 38 s (79 atoms, 18 k-points) on 16 vCPUs, summing to 23 min.", "Together these used 11 vCPU-hours.", "Its runs, timed or not, include those on the perfect crystal, but not any shared ones behind its element's energy."]}}